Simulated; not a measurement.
{"formula": "Zr2Ni", "space_group": "I4/mcm", "property": "sound speeds, the Debye temperature, and rough estimates of the thermal conductivity", "method": {"name": "Christoffel's equation for sound, starting from the crystal as relaxed in r²SCAN", "program": "VASP 6.6.1", "run_in": "r²SCAN", "by_quantity": ["Debye temperature, longitudinal speed of sound, transverse speed of sound: r²SCAN, from the elastic constants"], "in_general": "The elastic constants, from strained cells in the ground state's own method, give the speeds and the Debye temperature. Cahill's model gives the conductivity of a glass, and Slack's formula a rough one for the crystal, with no scattering calculated and the anharmonicity guessed from Poisson's ratio. In our test on 51 measured crystals, with r²SCAN's elastic constants, Slack's was typically off by a factor of 2.6, either way. The ground state's own program gives the stresses. Our own scripts fit the elastic constants to them, and apply the published formulas."}, "structure": {"cell": {"a": 6.475, "c": 5.239}, "sites": [["Zr", "8h", 0.1641, 0.6641, 0], ["Ni", "4a", 0, 0, 0.25]], "relaxed_in": "r²SCAN", "starting_structure": "a measured one from the Crystallography Open Database"}, "values": {"longitudinal_sound_speed_of_a_polycrystal_in_km/s": 4.48, "shear_sound_speed_of_a_polycrystal_in_km/s": 1.55, "Debye_mean_of_the_sound_speeds_in_km/s": 1.67, "highest_sound_speed_in_any_direction_in_km/s": 4.75, "lowest_sound_speed_in_any_direction_in_km/s": 0.78, "acoustic_impedance_of_a_polycrystal_in_MRayl": 32.7, "Debye_temperature_from_the_elastic_constants_in_K": 189, "least_lattice_thermal_conductivity_at_300_K_by_Cahill's_model_in_W/(m_K)": 0.56, "lattice_thermal_conductivity_at_300_K_by_Slack's_formula_in_W/(m_K)": null}, "notes_on_the_results": {"notes": ["Sound, from the elastic constants by VASP's r²SCAN: in a polycrystal 4.48 km/s lengthwise and 1.55 in shear, from a bulk modulus of 123 GPa, a shear modulus of 17.4 GPa and a density of 7.29 g/cm³. Its acoustic impedance is 32.7 MRayl.", "The three waves' speeds in km/s are 4.75, 1.83 and 0.78 along a; 4.70, 1.83 and 1.83 along c. Over all directions they range from 0.78 to 4.75.", "Debye temperature: 189 K, from a mean speed of 1.67 km/s, which is over the single crystal's directions and weights the slowest waves most.", "Cahill's model gives 0.56 W/(m K) at 300 K for the conductivity that its lattice would have as a glass, which is roughly the least that it could have.", "In r²SCAN it is a metal, whose electrons carry and scatter heat, so Slack's estimate is left out."]}, "run_times": {"this_calculation": ["The learned potential PET-OMat, finite-difference Hessian to precondition DFT's relaxation, 4 runs (6 atoms): 14 to 17 s each on 4 vCPUs (AMD EPYC), summing to 62 s.", "VASP, r²SCAN relaxation in a fixed cell for the elastic constants, 4 runs (6 atoms, 13×13×13 k-mesh, 3 steps): 14 to 29 min each on 32 vCPUs, summing to 81 min.", "Together these used 43 vCPU-hours."]}}